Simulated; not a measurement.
{"formula": "LiNpO2(AsO4)", "space_group": "P-1", "property": "magnetic ground state among collinear orders", "method": {"name": "r²SCAN", "program": "dft", "known_error": "On compounds of Ce, Yb and the actinides in our tests, it told rightly whether a magnet has a net moment or is an antiferromagnet in 29 of 41, and gave moments to 30 of 43 that have no magnetic order."}, "notes": ["The moments are spins alone, and a site's is that within a sphere whose radius is about 0.4 of its atom's shortest bond.", "A label such as Np1 counts that element's sites, in the structure's order.", "The values with spin–orbit coupling rest on a further run, with no atom moved and the spins started along c. All the others leave it out. A small change in an actinide's spin doesn't show that the coupling matters little.", "A partly filled 5f shell has several states in r²SCAN, and a calculation can end in one that is up to 0.1 eV per atom above the lowest, with another gap and another ranking of the magnetic orders.", "The moments on neptunium are the spins alone, without the orbital moment, which opposes the spin and is usually as large or larger. The real moments on neptunium, and their order, may be quite different, or they may vanish.", "r²SCAN puts the filled 5f levels of neptunium too high and the empty ones too low, so the real gap may be much wider than r²SCAN's, as it was by 1.5 to 2 eV in our tests of three dioxides.", "With spin–orbit coupling a gap in r²SCAN is usually too narrow, so it needn't be nearer the real one than the gap without."], "caution": "Some of these results are doubtful; see the notes after them.", "values": {"magnetic_order": "ferromagnetic", "kind_of_order_is_decided_in_this_method": false, "net_moment_μB_per_formula_unit": 1.0, "magnetisation_T": 0.091, "site_moments_μB": {"Np1": 0.79, "Np2": 0.8, "O1": -0.04, "O3": -0.03}, "with_spin_orbit": {"sizes_of_spin_moments_μB": {"Np": 0.73}, "net_spin_moment_μB_per_formula_unit": 0.93}, "without_it_on_the_same_k_points": {"sizes_of_spin_moments_μB": {"Np": 0.8}, "net_spin_moment_μB_per_formula_unit": 1.0}}, "structure": {"cell": {"a": 5.021, "b": 5.329, "c": 10.024, "alpha": 89.64, "beta": 82.79, "gamma": 75.1}, "sites": [["Li", "2i", 0.0473, 0.5593, 0.229], ["Np", "1a", 0, 0, 0], ["Np", "1h", 0.5, 0.5, 0.5], ["As", "2i", 0.4177, 0.9815, 0.2579], ["O", "2i", 0.1809, 0.5056, 0.6008], ["O", "2i", 0.1911, 0.1703, 0.163], ["O", "2i", 0.2348, 0.6958, 0.0192], ["O", "2i", 0.2701, 0.1465, 0.8347], ["O", "2i", 0.2876, 0.7411, 0.3269], ["O", "2i", 0.4634, 0.1702, 0.3809]], "relaxed_in": "r²SCAN", "starting_structure": "a guess, made by putting other elements into another crystal's structure, and relaxing or resizing it with learned potentials"}, "ground_state": {"method": "r²SCAN", "program": "dft", "energy_above_hull_meV_per_atom": 0}, "notes_on_the_results": {"notes": ["The lowest orders that were compared lie within 1 meV per magnetic atom of each other, so in this method the crystal would order only below about 10 K, if at all, unless other pairs of spins couple more strongly.", "The magnetic order is undecided, since the lowest states are too close to rank with confidence. One of them has opposed spins and no net moment, and the values are for another.", "No state is clearly lower than this one, of those found from 13 collinear starts. With the full k-points, and relaxed only where that promised a gain, the best other state, in which the share of pairs that are opposed is none of Np1–Np1 at 5.02 Å, all at 5.33 Å and all of Np1–Np2 at 5.66 Å, lies 0.1 meV per Np lower. That is so slight that parallel spins are shown by convention. The gap depends on the order: in r²SCAN and on the same k-points, another state, with opposed spins and no net moment, has a gap that is 0.13 eV wider."]}}